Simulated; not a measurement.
{"formula": "LiGdF4", "space_group": "I4_1/a", "property": "the elastic constants, and the bulk, shear and Young's moduli, in a hybrid", "method": {"name": "small strains in a hybrid, starting from the crystal as relaxed in HSEsol", "program": "dft", "run_in": "HSEsol", "as_run": ["The DFT code strained the relaxed crystal in HSEsol. Its stresses aren't corrected for its coarse k-mesh, since r²SCAN may not hold this insulator's state."], "in_general": "The crystal is strained slightly along each independent direction, in the hybrid that relaxed it and its own magnetic order. Each cell's atoms are relaxed on a coarse k-mesh, and r²SCAN's change of stress on a fine one corrects for that, except in a magnetic or correlated insulator, or where a strain nearly closes r²SCAN's gap. The moduli are Hill's means at 0 K. The DFT code relaxes the crystal and each strained cell's atoms, and gives the stresses. Our own scripts combine them and fit the constants."}, "caution": "Some of these results are doubtful; see the notes after them.", "values": {"bulk_modulus_in_GPa": 85, "shear_modulus_in_GPa": 33, "Young's_modulus_in_GPa": 88}, "structure": {"origin_choice": 2, "cell": {"a": 5.182, "c": 10.872}, "sites": [["Li", "4a", 0, 0.25, 0.125], ["Gd", "4b", 0, 0.25, 0.625], ["F", "16f", 0.1607, 0.0295, 0.7944]], "relaxed_in": "HSEsol", "starting_structure": "a calculated one, made by putting other elements into a structure from the Materials Project or the Crystallography Open Database and relaxing it with the learned potential PET-OMat"}, "notes_on_the_results": {"notes": ["The DFT code strained the relaxed crystal in HSEsol. Its stresses aren't corrected for its coarse k-mesh, since r²SCAN may not hold this insulator's state.", "Elastic constants in GPa (atoms relaxed under strains of about 1%, x along a and y in the plane of a and b): C₁₁ = 119, C₁₂ = 56.6, C₁₃ = 65.5, C₃₃ = 165, C₄₄ = 39.9, C₆₆ = 26.2, C₁₆ = 12.0.", "A polycrystal, by Hill's mean: bulk modulus 85.0 GPa, shear modulus 33.3 GPa, Young's modulus 88.3 GPa, Poisson's ratio 0.33."]}, "run_times": {"this_calculation": ["HSEsol relaxation in a fixed cell for the elastic constants, 5 runs (12 atoms, 3×3×3 k-mesh, spin-polarised): from 75 s (3 steps) to 11 min (6 steps) on 16 vCPUs, summing to 25 min."]}}